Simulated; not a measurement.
{"formula": "YTiAl4", "space_group": "F-43m", "property": "magnetic moments under pressure", "method": {"name": "r²SCAN, from cells of slightly less and more volume with the shape and atoms relaxed, at 0 K", "program": "dft", "known_error": "In our tests of r²SCAN on three strongly magnetic metals, the net moment's fall with pressure was within 12% of the measured one in two of them, but three times too small in YFe₂, and in 29 crystals whose d ln m/d ln V was 1 or more, another meta-GGA found no magnetic order in half, and typically differed by a factor of two in the rest."}, "notes": ["The remaining notes are on the crystal's structure and ground state.", "r²SCAN can give a metal moments that are too large, or that the real one lacks, and can choose the wrong order."], "values": {"log_moment_slope_with_log_volume": 1.52, "hydrostatic_bulk_modulus_GPa": 96.0}, "structure": {"cell": {"a": 7.584}, "sites": [["Y", "4a", 0, 0, 0], ["Ti", "4c", 0.25, 0.25, 0.25], ["Al", "16e", 0.6245, 0.6245, 0.6245]], "relaxed_in": "r²SCAN", "starting_structure": "a calculated one from the Alexandria database"}, "ground_state": {"method": "r²SCAN", "program": "dft", "energy_above_hull_meV_per_atom": 89, "magnetic_order": "ferromagnetic"}, "notes_on_the_results": {"notes": ["With 2% less and more volume (steps of 0.02 in ln V), and the shape and atoms relaxed, in the same magnetic order, the pressure changes by +2.00 and −1.84 GPa, which is a bulk modulus of 96.0 GPa.", "The integral of the spin density's size, which is 0.29 μB per atom, changes by −3.06% when squeezed and by +3.02% when stretched, so d ln m/d ln V is 1.52. The net moment changes by −0.010 and +0.007 μB per formula unit."]}, "run_times": {"this_property": ["r²SCAN relaxation in a fixed cell, 3 runs (6 atoms, 9×9×9 k-mesh, spin-polarised): from 6 s (1 step) to 8 s (2 steps) on 16 vCPUs (Intel Xeon), summing to 20 s."]}}